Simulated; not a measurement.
{"formula": "Sr3Au2Zn2Sb4", "space_group": "P-3m1", "property": "plasma frequency and Fermi velocity", "method": {"name": "r²SCAN+rVV10", "program": "The DFT code and BoltzTraP2 26.3.1", "known_error": "In our tests on 28 metals, its plasma frequencies missed the measured ones by 13% in the median and were mostly too high, most of all in the magnets Fe and FeSn, at 1.7 and 2.6 times the measured."}, "caution": "Some of these results are doubtful; see the notes after them.", "values": {"plasma_frequency_eV": null, "rms_fermi_velocity_1e5_m_per_s": null, "resistivity_times_mean_free_path_1e-16_ohm_m2": null}, "structure": {"cell": {"a": 4.637, "c": 16.246}, "sites": [["Sr", "1a", 0, 0, 0], ["Sr", "2c", 0, 0, 0.27], ["Au", "2d", "1/3", "2/3", 0.1364], ["Zn", "2d", "1/3", "2/3", 0.5643], ["Sb", "2d", "1/3", "2/3", 0.3945], ["Sb", "2d", "1/3", "2/3", 0.8657]], "relaxed_in": "r²SCAN+rVV10", "starting_structure": "a calculated one, made by putting other elements into a structure from the Materials Project or the Crystallography Open Database and relaxing it with the learned potential PET-OMat"}, "ground_state": {"method": "r²SCAN+rVV10", "program": "dft", "energy_above_hull_meV_per_atom": 10, "magnetic_order": "none"}, "notes_on_the_results": {"notes": ["The sums over the Fermi surface are at 300 K, without spin–orbit coupling. The plasma frequency is Drude's, unscreened. All electrons are taken to have one mean free path λ, which isn't calculated. Correlations that make electrons heavier are left out. The figures below failed a check, so they are only a guide, and aren't given as values.", "The plasma frequency is 1.35 eV in the ab plane and 0.11 along c, with a root mean square of 1.11. The root-mean-square velocity is 6.39 × 10⁵ m/s. On their own k-mesh, these sums have 0.032 states per eV and atom at the Fermi level.", "The resistivity times λ is 194 × 10⁻¹⁶ Ω m² in the ab plane and 14000 along c, with a harmonic mean of 289. A product of over 999 isn't given as a value, since it is only rough, and the k-mesh's noise can make it far too low.", "These figures aren't settled: between the two densest k-meshes that were used, the lowest, the middle and the highest plasma frequency differ by 0.00, 0.09 and 0.09 eV, and their root mean square by 7%.", "A plasma frequency under 0.2 eV may be mostly the k-mesh's noise.", "These figures fail our check of the slopes at some points, where the interpolated ones are about 9% too shallow.", "The remaining notes are on the crystal's structure and ground state.", "The ground state's bands, in r²SCAN+rVV10, touch or overlap only slightly, and that functional can close a real gap."]}, "run_times": {"this_property": ["r²SCAN+rVV10 single point with band energies, 23 runs (11 atoms, 225 k-points): from 8 s (bands at 36 k-points) to 73 s (bands at 1,518 k-points) on 16 vCPUs (AMD EPYC), summing to 16 min.", "BoltzTraP2, band interpolation and Boltzmann transport, 5 runs (11 atoms, 7 bands): from 3 s (36 irreducible k-points) to 14 s (1,593 irreducible k-points) on 4 vCPUs, summing to 29 s.", "BoltzTraP2, band interpolation and Boltzmann transport, 2 runs (11 atoms, 7 bands): 1.8 min (4,284 irreducible k-points) and 11 min (12,141 irreducible k-points) on 32 vCPUs.", "Together these used 11 vCPU-hours."]}}